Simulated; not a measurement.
{"formula": "CaSn(SO4)3", "space_group": "R3c", "property": "electronic permittivity and Born charges", "method": {"name": "HSE06 perturbation theory, with the ions held, on the structure from r²SCAN", "program": "dft", "known_error": "In our tests of HSE06 on 19 crystals without moments, the electronic permittivity was typically 2% from the measured one, and at worst 35% too low."}, "notes": ["The indices and the reflectance, at normal incidence, hold well below the gap and above the vibrations, and the polarisability is by Clausius and Mossotti's relation.", "Tensors have x along a and y in the plane of a and b, and a Born tensor is that of the atom at its site's listed position, with a row for each direction of the field. An element's sites are numbered in the structure's order.", "The structure's stability wasn't tested in HSE06.", "The values leave out spin–orbit coupling.", "The remaining notes are on the crystal's structure and ground state.", "The gap in r²SCAN is typically 20 to 30% too narrow, by our tests."], "caution": "The crystal's structure or ground state is in some doubt; see the notes after the results.", "values": {"electronic_permittivity": 2.33, "refractive_index": 1.53, "principal_refractive_indices": [1.526, 1.526, 1.526], "birefringence": 0.0, "reflectance_below_the_gap": 0.043, "electronic_polarisability_Å3_per_formula_unit": 19.0, "electronic_permittivity_tensor": [[2.33, 0, 0], [0, 2.33, 0], [0, 0, 2.33]], "born_charges_e": [{"site": "Ca", "mean": 2.64, "tensor": [[2.7, -0.02, 0], [0.02, 2.7, 0], [0, 0, 2.51]]}, {"site": "Sn", "mean": 4.56, "tensor": [[4.49, -0.46, 0], [0.46, 4.49, 0], [0, 0, 4.7]]}, {"site": "S", "mean": 3.81, "tensor": [[3.45, 0.18, -0.1], [-0.05, 4.23, 0.66], [-0.31, 0.6, 3.77]]}, {"site": "O1", "mean": -1.73, "tensor": [[-1.21, 0.63, 0.3], [0.88, -2.63, -0.83], [0.54, -1.03, -1.35]]}, {"site": "O2", "mean": -1.42, "tensor": [[-1.05, -0.34, -0.23], [-0.36, -2.15, -0.45], [-0.31, -0.57, -1.07]]}, {"site": "O3", "mean": -1.37, "tensor": [[-0.87, -0.08, 0.09], [-0.08, -1.58, 0.63], [0.12, 0.56, -1.67]]}, {"site": "O4", "mean": -1.69, "tensor": [[-1.24, -0.42, -0.55], [-0.6, -1.75, -1.09], [-0.66, -0.86, -2.09]]}]}, "structure": {"cell": {"a": 8.771, "c": 23.347}, "sites": [["Ca", "6a", 0, 0, -0.0019], ["Sn", "6a", 0, 0, 0.2083], ["S", "18b", 0.0803, 0.3644, 0.2786], ["O", "18b", 0.101, 0.2096, 0.2628], ["O", "18b", 0.0703, 0.4294, 0.6322], ["O", "18b", 0.1308, 0.4866, 0.2315], ["O", "18b", 0.2111, 0.4408, 0.3277]], "relaxed_in": "r²SCAN", "starting_structure": "a calculated one from the Materials Project"}, "ground_state": {"method": "r²SCAN", "program": "dft", "energy_above_hull_meV_per_atom": 0, "magnetic_order": "none"}, "notes_on_the_results": {"notes": ["The remaining notes are on the crystal's structure and ground state.", "The crystal's relaxation moved far from the starting structure."]}, "run_times": {"this_property": ["HSE06 single point (34 atoms, 9 k-points): 20 s on 16 vCPUs (AMD EPYC).", "HSE06 DFPT permittivity and Born charges with their ground state (34 atoms, 9 k-points, further k-points of its own for the field's response): 49 s on 32 vCPUs (AMD EPYC).", "Together these used 31 vCPU-minutes."]}}